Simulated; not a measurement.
{"material": "amorphous SiO₂/largely crystalline HfO₂ with an oxide layer of 75% Dy and 25% Y", "family": "dipole layers between amorphous silica and largely crystalline hafnia", "design": {"dopant": "Y", "codopant": "Dy", "share": 75}, "added_cations_1e14_per_cm2": {"Dy": 5.44, "Y": 1.81}, "method": "Learned potentials made this structure. NEP89 quenched the two films, and PET-MAD relaxed them, and then, with every mass set to 25 u, melted the middle of the stack at 5000 K, held it at 3200 K for 4.5 ps, cooled it to 1400 K in 9 ps and then to 100 K, and relaxed it. r²SCAN in our DFT code at 500 eV (PAW, Γ point, dipole correction) then relaxed it for up to 12 steps, towards 0.12 eV/Å. Atoms tagged 0 stayed where the potentials put them, and those tagged 2 moved as one body. The undoped stacks' and crystalline oxides' values were calculated beforehand in our DFT code, with the same PAW files. A threshold shift is the vacuum step of a blank, which is the same stack with a layer of HfO₂, less this stack's. The learned potential is poor for open 4f shells, so it melted Y in place of Dy, and only the DFT relaxation tells the two apart. There Dy is trivalent, with its 4f electrons held in the core, so their levels are left out of the gap.", "check_against_measurements": "This method missed its check: for six elements, differences between mean shifts were 0.32 V off, where 0.25 was allowed and predicting no change gives 0.44. That supports a large change's direction, and not its size. The other quantities are unchecked. Measured with Dy alone, in other stacks: about −0.25 V from a 1 nm cap, of which an unknown share reached the interface (Van Elshocht et al., Journal of Vacuum Science and Technology B 27, 209, 2009). Measured with Y alone, in other stacks: −0.14 V for 0.1 nm of its oxide, and −0.22 V for 0.7 nm (Zheng et al., IEEE Transactions on Electron Devices, 2022).", "limits": "There is no silicon channel, gate metal or fixed charge, and the layer was put at the interface by hand. The potentials have no explicit long-range electrostatics. PET-MAD's energies favour large dipoles more than r²SCAN's do, so it probably exaggerates differences between layers. The slab's free faces can set its gap. The melt's height is fixed by an assumed volume for each oxide, which the added thickness mostly repeats.", "note": "This is one small glass. Its step scatters from glass to glass by 0.6 to 1.2 V, depending on the layer, so only the mean of many is a prediction. A state's shares are as our DFT code divides it among the atoms, and another division would give other shares.", "caution": "Some of these results are doubtful; see the notes after them.", "zero_of_the_shifts": "The blank only adds HfO₂ to HfO₂, which should shift nothing, yet its vacuum step lies 0.26 ± 0.05 V from that of the stack with no layer, for an unknown cause. So the zero of these shifts is unsure by about that much, and those from the blank were mostly more negative than the measured ones.", "threshold_shift_of_all_cells_V": {"mean": -0.321, "standard_error": 0.068, "cells": 128, "mean_from_the_stack_with_no_layer": -0.056}, "r2SCAN": {"vacuum_step_hafnia_less_silica_eV": -1.401, "slab_gap_eV": 3.623, "highest_filled_state_shares": {"O": 0.95, "Si": 0.05, "Hf": 0.0, "Dy": 0.0, "Y": 0.0}, "lowest_empty_state_shares": {"O": 0.43, "Si": 0.0, "Hf": 0.56, "Dy": 0.0, "Y": 0.0}, "threshold_shift_V": -0.187, "largest_force_left_eV_per_angstrom": 0.226, "dopants": {"Dy": {"effective_coordination_number": 4.99, "oxygen_bond_angstrom": 2.256, "share_of_its_oxygens_on_Si": 0.42, "share_of_its_oxygens_on_Hf": 0.54}, "Y": {"effective_coordination_number": 5.64, "oxygen_bond_angstrom": 2.274, "share_of_its_oxygens_on_Si": 0.33, "share_of_its_oxygens_on_Hf": 0.58}}, "Si_O_Si_bridges": 42, "oxygens_on_one_Si": 11, "O_O_bonds": 0}, "structure_from_the_learned_potentials": {"cell_angstrom": [10.5, 10.5, 29.0], "elements": "O Si O O Si O O O O O O O Si Si O O Si Si O O Si O O O O O O Si Si O Si Si O Si Si Si O Si O O O Si Si O O O O O Si Si O O Si Si O O O O O O Si O O O O Si O O O O Si O O O O Hf O O Hf O O O O O O O Hf O O O O O O Hf O O O O Hf O O O Hf Hf O O Hf Hf O O O O O O O O Hf O Hf O Hf Hf O Hf O Hf O Hf O Hf Hf O Hf O O Hf O Hf Hf O O Hf O Hf O Dy O Dy Dy Y Y Dy O Dy O Dy O O O O O O O O", "tags": "11101010001001110000010010011111101100010101111100010010000101001011001012222211221111222121212211221211112221111112122212222121211121212221121111111111111111111111", "positions_angstrom": [[2.721, 3.839, 10.416], [1.779, 7.211, 11.667], [8.324, 8.057, 12.002], [10.174, 3.996, 5.218], [3.268, 0.387, 13.833], [6.128, 1.006, 5.696], [5.71, 3.046, 12.322], [4.032, 7.667, 8.319], [0.287, 7.834, 7.534], [8.171, 8.088, 7.884], [4.245, 9.754, 13.188], [9.475, 1.37, 5.609], [5.433, 10.312, 6.59], [3.411, 3.037, 9.091], [9.74, 8.778, 9.899], [7.36, 5.698, 12.306], [9.619, 8.668, 8.284], [2.504, 10.096, 6.852], [2.319, 4.42, 5.597], [2.261, 8.677, 6.05], [0.765, 8.012, 5.99], [6.929, 6.999, 9.969], [1.303, 0.606, 6.479], [10.314, 9.224, 5.379], [8.319, 2.508, 12.465], [5.412, 8.695, 6.273], [7.575, 3.194, 5.52], [1.703, 4.93, 13.692], [4.338, 8.616, 12.06], [4.646, 2.041, 9.354], [7.074, 7.065, 11.58], [6.897, 1.909, 11.938], [10.431, 4.086, 9.738], [4.936, 7.294, 7.015], [4.511, 3.179, 13.46], [1.242, 3.099, 10.13], [6.409, 2.52, 7.822], [6.594, 1.3, 8.884], [6.242, 6.45, 7.462], [1.899, 2.315, 8.824], [8.523, 5.543, 8.442], [9.683, 8.87, 11.525], [10.264, 0.127, 6.263], [7.256, 1.561, 10.281], [0.523, 3.79, 13.793], [3.17, 7.552, 12.427], [3.302, 4.401, 13.668], [3.661, 0.403, 15.429], [9.132, 2.937, 5.927], [0.816, 5.0, 5.85], [6.099, 10.469, 8.073], [2.06, 7.561, 10.083], [6.217, 2.586, 6.197], [9.75, 4.507, 8.316], [1.377, 5.742, 12.282], [9.269, 3.171, 7.531], [0.504, 5.069, 7.448], [4.152, 6.164, 6.139], [0.719, 6.55, 5.286], [4.084, 9.128, 10.539], [3.755, 4.588, 6.369], [3.616, 1.857, 13.266], [2.544, 9.824, 8.444], [3.454, 4.271, 7.933], [0.498, 8.111, 12.086], [7.463, 6.754, 8.455], [5.823, 7.939, 12.23], [0.732, 2.211, 11.34], [3.888, 0.28, 6.449], [4.923, 3.544, 5.871], [3.137, 8.562, 9.326], [9.679, 10.195, 7.726], [0.219, 2.367, 18.505], [2.893, 2.403, 21.762], [0.167, 2.395, 21.957], [4.297, 7.644, 22.252], [2.925, 0.646, 23.713], [8.177, 0.647, 23.713], [8.944, 5.851, 19.069], [2.069, 3.141, 16.28], [0.161, 5.891, 21.961], [8.171, 4.146, 23.728], [0.37, 6.0, 18.25], [8.429, 1.662, 17.472], [8.594, 3.968, 15.164], [9.382, 4.206, 20.208], [9.544, 4.142, 22.252], [2.921, 4.143, 23.722], [0.486, 0.64, 23.772], [8.45, 9.437, 18.228], [2.884, 5.889, 21.765], [7.754, 0.782, 15.126], [8.134, 5.889, 21.767], [5.148, 5.768, 18.952], [8.143, 2.405, 21.766], [0.167, 9.39, 21.953], [3.32, 9.716, 17.678], [4.149, 7.469, 20.04], [1.634, 2.394, 23.344], [8.173, 7.642, 23.717], [1.56, 4.237, 20.196], [5.732, 7.649, 23.782], [3.276, 9.347, 19.632], [5.033, 10.152, 16.75], [5.527, 1.414, 17.342], [0.056, 1.355, 15.694], [4.297, 4.146, 22.252], [6.885, 2.397, 23.349], [5.413, 9.394, 21.96], [5.92, 9.238, 18.514], [8.345, 4.105, 17.997], [9.308, 0.481, 20.109], [5.206, 3.397, 14.918], [4.678, 4.124, 20.159], [3.204, 5.657, 18.185], [0.482, 7.643, 23.777], [5.013, 2.36, 19.14], [5.737, 0.646, 23.774], [9.549, 7.64, 22.249], [5.73, 4.146, 23.781], [7.321, 10.051, 19.78], [4.302, 0.648, 22.248], [2.921, 7.642, 23.719], [6.881, 5.895, 23.352], [5.418, 2.398, 21.959], [8.769, 2.504, 19.274], [5.41, 5.897, 21.966], [10.496, 9.35, 19.322], [2.891, 9.393, 21.764], [1.944, 6.053, 19.613], [6.978, 7.742, 17.317], [6.308, 8.94, 15.774], [1.633, 9.39, 23.344], [1.605, 8.111, 19.589], [8.143, 9.393, 21.765], [1.672, 2.34, 19.917], [0.479, 4.141, 23.778], [9.554, 0.642, 22.247], [6.883, 9.394, 23.346], [1.555, 0.192, 19.678], [9.508, 7.696, 20.091], [1.629, 5.89, 23.348], [7.006, 6.624, 19.142], [9.133, 0.103, 16.379], [9.198, 8.867, 15.256], [3.656, 4.521, 16.253], [6.518, 0.49, 12.515], [10.395, 3.529, 16.388], [1.952, 0.98, 16.89], [6.994, 2.929, 16.275], [7.471, 9.602, 13.772], [0.072, 7.47, 16.257], [8.708, 6.758, 17.095], [0.104, 1.418, 13.142], [6.891, 1.47, 19.638], [8.874, 4.418, 13.123], [9.44, 10.222, 12.339], [4.368, 0.549, 20.157], [1.719, 0.098, 13.696], [3.081, 2.226, 18.564], [0.404, 9.495, 17.325], [5.442, 6.543, 17.065], [1.485, 5.862, 15.055], [5.399, 3.954, 17.77]]}, "structure_after_r2SCAN": {"cell_angstrom": [10.5, 10.5, 29.0], "elements": "O Si O O Si O O O O O O O Si Si O O Si Si O O Si O O O O O O Si Si O Si Si O Si Si Si O Si O O O Si Si O O O O O Si Si O O Si Si O O O O O O Si O O O O Si O O O O Si O O O O Hf O O Hf O O O O O O O Hf O O O O O O Hf O O O O Hf O O O Hf Hf O O Hf Hf O O O O O O O O Hf O Hf O Hf Hf O Hf O Hf O Hf O Hf Hf O Hf O O Hf O Hf Hf O O Hf O Hf O Dy O Dy Dy Y Y Dy O Dy O Dy O O O O O O O O", "tags": "11101010001001110000010010011111101100010101111100010010000101001011001012222211221111222121212211221211112221111112122212222121211121212221121111111111111111111111", "positions_angstrom": [[2.752, 3.774, 10.385], [1.827, 7.151, 11.61], [8.301, 8.119, 11.891], [10.174, 3.996, 5.218], [3.575, 0.452, 13.525], [6.128, 1.006, 5.696], [5.945, 3.193, 11.901], [4.032, 7.667, 8.319], [0.287, 7.834, 7.534], [8.171, 8.088, 7.884], [4.535, 9.708, 13.052], [9.475, 1.37, 5.609], [5.433, 10.312, 6.59], [3.455, 3.005, 9.056], [9.843, 8.694, 9.869], [7.695, 5.659, 12.206], [9.619, 8.668, 8.284], [2.504, 10.096, 6.852], [2.319, 4.42, 5.597], [2.261, 8.677, 6.05], [0.765, 8.012, 5.99], [6.925, 6.96, 9.953], [1.303, 0.606, 6.479], [10.314, 9.224, 5.379], [8.539, 2.614, 12.27], [5.412, 8.695, 6.273], [7.575, 3.194, 5.52], [2.047, 4.809, 13.45], [4.424, 8.509, 12.008], [4.692, 2.004, 9.342], [7.152, 6.978, 11.547], [7.124, 2.027, 11.771], [10.464, 4.104, 9.732], [4.936, 7.294, 7.015], [4.834, 3.21, 13.106], [1.273, 3.062, 10.049], [6.409, 2.52, 7.822], [6.594, 1.3, 8.884], [6.242, 6.45, 7.462], [1.946, 2.298, 8.745], [8.523, 5.543, 8.442], [9.756, 8.764, 11.466], [10.264, 0.127, 6.263], [7.432, 1.517, 10.177], [0.98, 3.596, 13.583], [3.166, 7.558, 12.426], [3.66, 4.438, 13.343], [4.001, 0.576, 15.106], [9.132, 2.937, 5.927], [0.816, 5.0, 5.85], [6.099, 10.469, 8.073], [2.069, 7.58, 10.059], [6.217, 2.586, 6.197], [9.75, 4.507, 8.316], [1.515, 5.616, 12.097], [9.269, 3.171, 7.531], [0.504, 5.069, 7.448], [4.152, 6.164, 6.139], [0.719, 6.55, 5.286], [4.147, 9.066, 10.509], [3.755, 4.588, 6.369], [3.946, 1.887, 12.883], [2.544, 9.824, 8.444], [3.454, 4.271, 7.933], [0.454, 7.873, 12.096], [7.463, 6.754, 8.455], [5.815, 7.676, 12.182], [0.716, 2.163, 11.208], [3.888, 0.28, 6.449], [4.923, 3.544, 5.871], [3.156, 8.571, 9.312], [9.679, 10.195, 7.726], [0.82, 2.449, 18.08], [3.599, 2.451, 21.272], [0.873, 2.443, 21.467], [5.003, 7.692, 21.762], [3.631, 0.694, 23.223], [8.883, 0.695, 23.224], [9.404, 5.91, 18.758], [2.609, 3.165, 15.939], [0.867, 5.939, 21.472], [8.877, 4.194, 23.238], [0.916, 6.025, 17.855], [9.046, 1.886, 16.997], [9.128, 4.142, 14.81], [10.119, 4.236, 19.737], [10.25, 4.19, 21.763], [3.627, 4.191, 23.233], [1.192, 0.688, 23.282], [8.92, 9.525, 17.864], [3.59, 5.937, 21.275], [8.524, 0.877, 14.648], [8.84, 5.937, 21.277], [5.816, 5.86, 18.434], [8.85, 2.453, 21.277], [0.873, 9.438, 21.464], [3.796, 9.691, 17.227], [4.856, 7.537, 19.583], [2.34, 2.442, 22.855], [8.88, 7.69, 23.228], [2.271, 4.308, 19.786], [6.438, 7.697, 23.292], [3.968, 9.358, 19.159], [5.462, 10.266, 16.322], [6.158, 1.482, 16.874], [0.635, 1.315, 15.391], [5.003, 4.194, 21.762], [7.592, 2.445, 22.86], [6.119, 9.442, 21.471], [6.385, 9.34, 18.032], [8.455, 4.181, 17.931], [9.954, 0.549, 19.656], [5.619, 3.404, 14.514], [5.417, 4.204, 19.675], [3.828, 5.822, 17.732], [1.188, 7.691, 23.287], [5.637, 2.442, 18.655], [6.443, 0.694, 23.285], [10.255, 7.688, 21.76], [6.436, 4.194, 23.291], [7.766, 10.054, 19.375], [5.009, 0.695, 21.759], [3.628, 7.69, 23.23], [7.587, 5.943, 22.863], [6.124, 2.446, 21.47], [9.316, 2.567, 18.89], [6.116, 5.945, 21.476], [11.133, 9.411, 18.948], [3.597, 9.441, 21.274], [2.516, 6.118, 19.134], [7.641, 7.892, 16.782], [6.623, 9.057, 15.335], [2.339, 9.438, 22.855], [2.252, 8.169, 19.218], [8.849, 9.441, 21.275], [2.252, 2.426, 19.504], [1.185, 4.189, 23.289], [10.26, 0.69, 21.757], [7.59, 9.442, 22.857], [2.196, 0.262, 19.166], [10.163, 7.727, 19.643], [2.336, 5.938, 22.859], [7.574, 6.914, 18.76], [9.63, 0.159, 16.104], [9.298, 8.738, 15.258], [4.149, 4.563, 15.86], [6.655, 0.701, 12.492], [10.98, 3.533, 15.964], [2.425, 1.008, 16.675], [7.491, 3.119, 15.871], [7.736, 9.729, 13.526], [0.528, 7.393, 15.982], [9.224, 6.633, 16.798], [0.278, 1.32, 13.059], [7.496, 1.477, 19.192], [9.401, 4.452, 12.718], [9.639, 10.146, 12.226], [5.071, 0.564, 19.679], [2.05, 0.113, 13.291], [3.702, 2.272, 18.194], [0.887, 9.485, 16.944], [6.185, 6.579, 16.571], [1.803, 5.735, 14.799], [5.832, 4.016, 17.235]]}, "notes_on_the_results": {"known_limit": "Where our DFT code holds a lanthanide's 4f shell in the core, it uses pslibrary's PAW files with an added f projector. That projector was set by agreement with VASP, so a repeat in VASP isn't wholly independent. "}, "run_times": ["melt and quench of 2 cells with the learned potential PET-MAD, 64 runs (164 atoms): 2,912 to 4,964 s each on 4 vCPUs (AMD EPYC, Intel Xeon).", "r²SCAN relaxation in our DFT code, 128 runs (164 atoms): 131 to 1,145 s each on 16 vCPUs (AMD EPYC, Intel Xeon).", "HSE06 single point in our DFT code, 4 runs (164 atoms): 548 to 1,209 s each on 16 vCPUs (AMD EPYC, Intel Xeon)."]}